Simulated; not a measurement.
{"formula": "LaAc3N4", "space_group": "Cmmm", "property": "plasma frequency and Fermi velocity", "method": {"name": "r²SCAN", "program": "The DFT code and BoltzTraP2 26.3.1", "known_error": "In our tests on 28 metals, its plasma frequencies missed the measured ones by 13% in the median and were mostly too high, most of all in the magnets Fe and FeSn, at 1.7 and 2.6 times the measured."}, "notes": ["BoltzTraP2 interpolated the bands from 1458 irreducible k-points. The sums over the Fermi surface are at 300 K, without spin–orbit coupling. The plasma frequency is Drude's, unscreened. All electrons are taken to have one mean free path λ, which isn't calculated. Correlations that make electrons heavier are left out."], "caution": "Some of these results are doubtful; see the notes after them.", "values": {"plasma_frequency_eV": 0.33, "rms_fermi_velocity_1e5_m_per_s": 2.04, "resistivity_times_mean_free_path_1e-16_ohm_m2": null, "lowest_plasma_frequency_eV": 0.32, "highest_plasma_frequency_eV": 0.34, "resistivity_times_mean_free_path_along_best_axis_1e-16_ohm_m2": 966, "resistivity_times_mean_free_path_along_worst_axis_1e-16_ohm_m2": null}, "structure": {"cell": {"a": 7.75, "b": 10.954, "c": 3.874}, "sites": [["La", "2a", 0, 0, 0], ["Ac", "2b", 0.5, 0, 0], ["Ac", "4f", 0.25, 0.25, 0.5], ["N", "4h", 0.2448, 0, 0.5], ["N", "4i", 0, 0.2467, 0]], "relaxed_in": "r²SCAN", "starting_structure": "a calculated one from the Alexandria database"}, "ground_state": {"method": "r²SCAN", "program": "dft", "energy_above_hull_meV_per_atom": 19, "magnetic_order": "none"}, "notes_on_the_results": {"notes": ["The plasma frequency is 0.34 eV along c, 0.34 along a and 0.32 along b, with a root mean square of 0.33. On their own k-mesh, these sums have 0.021 states per eV and atom at the Fermi level.", "The resistivity times λ is 966 × 10⁻¹⁶ Ω m² along c, 968 along a and 1100 along b, with a harmonic mean of 1000. A product of over 999 isn't given as a value, since it is only rough, and the k-mesh's noise can make it far too low.", "In this method it has few carriers, whose number rests on a slight overlap of the bands, so these figures are only rough.", "The remaining notes are on the crystal's structure and ground state.", "The ground state's bands, in r²SCAN, touch or overlap only slightly, and that functional can close a real gap.", "Spin–orbit coupling takes the ground state's density of states at the Fermi level from 0.03 to 0.07 per eV per atom."]}, "run_times": {"this_property": ["r²SCAN single point with band energies (8 atoms, 250 k-points, bands at 80 k-points): 25 s on 4 vCPUs (Intel Xeon).", "r²SCAN single point with band energies, 6 runs (8 atoms, 250 k-points): from 15 s (bands at 320 k-points) to 69 s (bands at 1,458 k-points) on 16 vCPUs (Intel Xeon), summing to 2.9 min.", "BoltzTraP2, band interpolation and Boltzmann transport, 4 runs (8 atoms): from 3 s (5 bands, 230 irreducible k-points) to 16 s (6 bands, 1,458 irreducible k-points) on 4 vCPUs (AMD EPYC), summing to 28 s.", "Together these used 50 vCPU-minutes."]}}